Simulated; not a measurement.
{"formula": "BaCa2MoN4", "space_group": "Pbca", "property": "electric field gradients and quadrupole couplings", "method": {"name": "r²SCAN", "program": "dft", "known_error": "In our tests on 74 crystals, 83 quadrupole couplings of various elements lay typically 10% from the measured ones, and within 25% four times in five, though small ones can be far off."}, "notes": ["The gradients are for atoms at rest. Vzz is the tensor's principal value of largest size. A coupling is the size of eQVzz/h, for the isotope's tabulated quadrupole moment Q (Stone, IAEA, INDC(NDS)-0833, 2021). A site's number counts its element's sites in the structure's order.", "The remaining notes are on the crystal's structure and ground state.", "The gap in r²SCAN is typically 20 to 30% too narrow, by our tests."], "caution": "Some of these results are doubtful; see the notes after them.", "structure": {"cell": {"a": 9.338, "b": 11.637, "c": 10.198}, "sites": [["Ba", "8c", 0.1813, 0.1217, 0.2384], ["Ca", "8c", 0.0326, 0.1034, 0.6224], ["Ca", "8c", 0.1238, 0.6322, 0.5391], ["Mo", "8c", 0.1985, 0.1114, 0.9023], ["N", "8c", 0.0595, 0.009, 0.8444], ["N", "8c", 0.1115, 0.2314, 0.9944], ["N", "8c", 0.1789, 0.528, 0.01], ["N", "8c", 0.1988, 0.6669, 0.7604]], "relaxed_in": "r²SCAN", "starting_structure": "a guess, made by putting other elements into another crystal's structure, and relaxing or resizing it with learned potentials"}, "values": {"sites": {"Ba": {"Vzz_1e21_V_per_m2": 8.02, "asymmetry": 0.95, "isotope": "137Ba", "quadrupole_coupling_size_MHz": 45.8, "highest_NQR_line_MHz": 26.1}, "Ca1": {"Vzz_1e21_V_per_m2": 2.74, "asymmetry": 0.78, "isotope": "43Ca", "quadrupole_coupling_size_MHz": 2.71, "highest_NQR_line_MHz": 0.542}, "Ca2": {"Vzz_1e21_V_per_m2": 2.83, "asymmetry": 0.92, "isotope": "43Ca", "quadrupole_coupling_size_MHz": 2.79, "highest_NQR_line_MHz": 0.543}, "Mo": {"Vzz_1e21_V_per_m2": 2.82, "asymmetry": 0.37, "isotope": "95Mo", "quadrupole_coupling_size_MHz": 1.5, "highest_NQR_line_MHz": 0.438}, "N1": {"Vzz_1e21_V_per_m2": -1.29, "asymmetry": 0.69, "Vzz_axis": "at 14° to its shortest bond (to Mo)", "isotope": "14N", "quadrupole_coupling_size_MHz": 0.635, "highest_NQR_line_MHz": 0.586}, "N2": {"Vzz_1e21_V_per_m2": -1.94, "asymmetry": 0.17, "Vzz_axis": "towards a neighbouring Mo", "isotope": "14N", "quadrupole_coupling_size_MHz": 0.959, "highest_NQR_line_MHz": 0.759}, "N3": {"Vzz_1e21_V_per_m2": -2.0, "asymmetry": 0.44, "Vzz_axis": "towards a neighbouring Mo", "isotope": "14N", "quadrupole_coupling_size_MHz": 0.988, "highest_NQR_line_MHz": 0.849}, "N4": {"Vzz_1e21_V_per_m2": -1.99, "asymmetry": 0.98, "isotope": "14N", "quadrupole_coupling_size_MHz": 0.986, "highest_NQR_line_MHz": 0.982}}}, "ground_state": {"method": "r²SCAN", "program": "dft", "energy_above_hull_meV_per_atom": 0, "magnetic_order": "none"}, "notes_on_the_results": {"notes": ["By Löwdin's projections, N2's p orbital along the axis of Vzz holds 1.39 electrons, and the two across it 1.39 each on average; N3's p orbital along the axis of Vzz holds 1.39 electrons, and the two across it 1.39 each on average; N4's p orbital along the axis of Vzz holds 1.39 electrons, and the two across it 1.39 each on average. These counts move charge from anions to cations, so they compare only between sites with like neighbours, and to about 0.03 electron. In our tests an imbalance of under 0.2 electron followed the gradient poorly.", "Where the asymmetry is near 1, Vzz's sign and axis say little."]}, "run_times": {"this_property": ["r²SCAN single point with electric field gradients (64 atoms, 36 k-points): 21 s on 16 vCPUs (AMD EPYC).", "r²SCAN single point (64 atoms, 36 k-points): 43 s on 16 vCPUs (AMD EPYC).", "Together these used 17 vCPU-minutes."]}}